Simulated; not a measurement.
{"formula": "CuZn2F6", "space_group": "P4_2/mnm", "property": "electric field gradients and quadrupole couplings", "method": {"name": "r²SCAN+U (U = 3 eV on Cu)", "program": "dft", "known_error": "In our tests on 74 crystals, none a known magnet or with a U, 83 quadrupole couplings lay typically 10% from the measured ones, but small ones can be far off, and in four salts with nearly degenerate d orbitals Fe's Mössbauer splittings were mostly 1.6 to 3 times too large."}, "notes": ["The gradients are for atoms at rest. Vzz is the tensor's principal value of largest size. A coupling is the size of eQVzz/h, for the isotope's tabulated quadrupole moment Q (Stone, IAEA, INDC(NDS)-0833, 2021). A site's number counts its element's sites in the structure's order.", "The gradients are those of the magnetic state, whose order, uneven filling of the orbitals or slight distortion can give a site a gradient or an asymmetry that the structure's symmetry forbids. Where it makes a site's atoms differ, the largest is given. An NQR line leaves out the hyperfine field of that order, which would split it.", "The remaining notes are on the crystal's structure and ground state.", "In our tests on five chlorides and bromides, the gap in r²SCAN with a U was up to 1.5 eV too narrow. We have tested no fluoride, whose gap may be several eV too narrow.", "r²SCAN+U can choose the wrong magnetic order, or give one to a crystal that really has none."], "caution": "Some of these results are doubtful; see the notes after them.", "structure": {"cell": {"a": 4.622, "c": 9.585}, "sites": [["Cu", "2a", 0, 0, 0], ["Zn", "4e", 0, 0, 0.3326], ["F", "4f", 0.2944, 0.2944, 0], ["F", "8j", 0.3006, 0.3006, 0.3316]], "relaxed_in": "r²SCAN+U (U = 3 eV on Cu)", "starting_structure": "a calculated one from the Alexandria database"}, "values": {"sites": {"Cu": {"Vzz_1e21_V_per_m2": 30.4, "asymmetry": 0.2, "Vzz_axis": "at right angles to c (towards a neighbouring F)", "isotope": "63Cu", "quadrupole_coupling_size_MHz": 162, "highest_NQR_line_MHz": 81.5}, "Zn": {"Vzz_1e21_V_per_m2": -3.84, "asymmetry": 0.75, "isotope": "67Zn", "quadrupole_coupling_size_MHz": 11.3, "highest_NQR_line_MHz": 3.12}, "F1": {"Vzz_1e21_V_per_m2": -9.48, "asymmetry": 0.91}, "F2": {"Vzz_1e21_V_per_m2": -8.44, "asymmetry": 0.5}}}, "ground_state": {"method": "r²SCAN+U", "program": "dft", "energy_above_hull_meV_per_atom": 12, "magnetic_order": "antiferromagnetic"}, "notes_on_the_results": {"notes": ["By Löwdin's projections, Cu's d orbitals hold 9.13 electrons, and dxy + dx²−y² − (dxz + dyz)/2 − dz² is +0.81, with z along the axis of Vzz. These counts move charge from anions to cations, so they compare only between sites with like neighbours, and to about 0.03 electron. A positive imbalance makes Vzz more positive, but uneven p orbitals, which aren't counted, often outweigh it.", "Where the asymmetry is near 1, Vzz's sign and axis say little.", "The remaining notes are on the crystal's structure and ground state.", "The electrons with a U may settle in several states, and this is the lowest that a search found in this cell."]}, "run_times": {"this_property": ["r²SCAN+U single point with electric field gradients (36 atoms, 96 k-points, spin-polarised): 58 s on 16 vCPUs (AMD EPYC).", "r²SCAN+U single point (36 atoms, 96 k-points, spin-polarised): 76 s on 16 vCPUs (AMD EPYC).", "Together these used 36 vCPU-minutes."]}}